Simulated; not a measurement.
{"formula": "Ho2Fe2O7", "space_group": "Fd-3m", "property": "plasma frequency and Fermi velocity", "method": {"name": "r²SCAN+U (U = 2.5 eV on Fe)", "program": "Our DFT code and BoltzTraP2 26.3.1", "known_error": "In our tests on 28 metals, its plasma frequencies missed the measured ones by 13% in the median and were mostly too high, most of all in the magnets Fe and FeSn, at 1.7 and 2.6 times the measured."}, "notes": ["BoltzTraP2 interpolated the bands from 220 irreducible k-points. The sums over the Fermi surface are at 300 K, without spin–orbit coupling. The plasma frequency is Drude's, unscreened. All electrons are taken to have one mean free path λ, which isn't calculated. Correlations that make electrons heavier are left out.", "These figures depend on the U, and this method can leave a real Mott insulator metallic.", "These are the figures of the magnetic order that is given, and can change much with that order.", "The remaining notes are on the crystal's structure and ground state.", "Ho is calculated as trivalent, with its 4f electrons held in the core, so their moment and levels are left out. Its PAW file is pslibrary's, regenerated with an added f projector that was set by agreement with VASP.", "r²SCAN+U can choose the wrong magnetic order, or give one to a crystal that really has none."], "caution": "The crystal's structure or ground state is in some doubt; see the notes after the results.", "structure": {"origin_choice": 2, "cell": {"a": 9.979}, "sites": [["Ho", "16c", 0, 0, 0], ["Fe", "16d", 0.5, 0.5, 0.5], ["O", "8a", 0.125, 0.125, 0.125], ["O", "48f", 0.418, 0.125, 0.125]], "relaxed_in": "r²SCAN+U (U = 2.5 eV on Fe)", "starting_structure": "a guess, made by putting other elements into another crystal's structure, and relaxing or resizing it with learned potentials"}, "values": {"plasma_frequency_eV": 2.24, "rms_fermi_velocity_1e5_m_per_s": 3.73, "resistivity_times_mean_free_path_1e-16_ohm_m2": 38.5, "spin_polarisation_of_current_percent": 100}, "ground_state": {"method": "r²SCAN+U", "program": "our DFT code", "energy_above_hull_meV_per_atom": 36, "magnetic_order_without_4f_moments": "ferromagnetic"}, "notes_on_the_results": {"notes": ["The mean plasma frequency is 2.24 eV for the majority spin and 0.00 eV for the minority spin, which add in squares. In these sums the two spins have 0.16 and 0.00 states per eV and atom. With one relaxation time, the current's spin polarisation is 100%, in favour of the majority spin.", "The remaining notes are on the crystal's structure and ground state.", "The Fe ions lie on a symmetry axis and, by a rough count from the net moment, may have their d level partly filled, and no run started from a Jahn–Teller distortion that alternates from ion to ion. So r²SCAN+U could have missed a gap that needs such a distortion, or an order of the orbitals or charges.", "The crystal comes out as a metal with its U, which suits insulators: a U favours moments, and an order of charges or orbitals that would open a gap can be missed."]}, "run_times": {"this_property": ["Our DFT code, r²SCAN+U single point with band energies, 7 runs (22 atoms, 8×8×8 k-mesh, spin-polarised): from 20 s (bands at 20 k-points) to 1.9 min (bands at 320 k-points) on 16 vCPUs (Intel Xeon), summing to 7.2 min.", "BoltzTraP2, band interpolation and Boltzmann transport, 4 runs (22 atoms): from 3 s (5 bands, 20 irreducible k-points) to 6 s (7 bands, 220 irreducible k-points) on 4 vCPUs (AMD EPYC), summing to 16 s.", "Together these used 1.9 vCPU-hours."]}}